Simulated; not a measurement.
{"formula": "C13H15NO4", "space_group": "P-1", "property": "electric field gradients and quadrupole couplings", "method": {"name": "r²SCAN+rVV10", "program": "dft", "known_error": "In our tests on 74 crystals, 83 quadrupole couplings of various elements lay typically 10% from the measured ones, and within 25% four times in five, though small ones can be far off."}, "notes": ["The gradients are for atoms at rest. Vzz is the tensor's principal value of largest size. A coupling is the size of eQVzz/h, for the isotope's tabulated quadrupole moment Q (Stone, IAEA, INDC(NDS)-0833, 2021). A site's number counts its element's sites in the structure's order.", "Our tests had no ²H, and no ¹⁴N in a molecule. Where water or a CH₃, NH₃ or NH₄ group turns, a measured coupling is an average, and can be far smaller.", "The remaining notes are on the crystal's structure and ground state.", "In a crystal of molecules, the gap in r²SCAN+rVV10 was typically 35 to 45% narrower than by G₀W₀ in our tests."], "caution": "Some of these results are doubtful; see the notes after them.", "values": {"sites": {"C1": {"Vzz_1e21_V_per_m2": 4.74, "asymmetry": 0.11}, "C2": {"Vzz_1e21_V_per_m2": 0.73, "asymmetry": 0.8}, "C3": {"Vzz_1e21_V_per_m2": 1.56, "asymmetry": 0.25}, "C4": {"Vzz_1e21_V_per_m2": -3.16, "asymmetry": 0.24}, "C5": {"Vzz_1e21_V_per_m2": -3.97, "asymmetry": 0.45}, "C6": {"Vzz_1e21_V_per_m2": 2.49, "asymmetry": 0.82}, "C7": {"Vzz_1e21_V_per_m2": 1.93, "asymmetry": 0.81}, "C8": {"Vzz_1e21_V_per_m2": -3.69, "asymmetry": 0.11}, "C9": {"Vzz_1e21_V_per_m2": 2.3, "asymmetry": 0.42}, "C10": {"Vzz_1e21_V_per_m2": -3.2, "asymmetry": 0.21}, "C11": {"Vzz_1e21_V_per_m2": 1.53, "asymmetry": 0.23}, "C12": {"Vzz_1e21_V_per_m2": 4.55, "asymmetry": 0.12}, "C13": {"Vzz_1e21_V_per_m2": 4.46, "asymmetry": 0.05}, "H1": {"Vzz_1e21_V_per_m2": 2.7, "asymmetry": 0.1, "isotope": "2H", "quadrupole_coupling_size_MHz": 0.186, "highest_NQR_line_MHz": 0.144}, "H2": {"Vzz_1e21_V_per_m2": 2.62, "asymmetry": 0.09, "isotope": "2H", "quadrupole_coupling_size_MHz": 0.181, "highest_NQR_line_MHz": 0.14}, "H3": {"Vzz_1e21_V_per_m2": 3.0, "asymmetry": 0.08, "isotope": "2H", "quadrupole_coupling_size_MHz": 0.208, "highest_NQR_line_MHz": 0.16}, "H4": {"Vzz_1e21_V_per_m2": 2.96, "asymmetry": 0.09, "isotope": "2H", "quadrupole_coupling_size_MHz": 0.204, "highest_NQR_line_MHz": 0.158}, "H5": {"Vzz_1e21_V_per_m2": 2.65, "asymmetry": 0.08, "isotope": "2H", "quadrupole_coupling_size_MHz": 0.183, "highest_NQR_line_MHz": 0.141}, "H6": {"Vzz_1e21_V_per_m2": 3.0, "asymmetry": 0.09, "isotope": "2H", "quadrupole_coupling_size_MHz": 0.207, "highest_NQR_line_MHz": 0.16}, "H7": {"Vzz_1e21_V_per_m2": 2.62, "asymmetry": 0.06, "isotope": "2H", "quadrupole_coupling_size_MHz": 0.181, "highest_NQR_line_MHz": 0.138}, "H8": {"Vzz_1e21_V_per_m2": 2.7, "asymmetry": 0.08, "isotope": "2H", "quadrupole_coupling_size_MHz": 0.187, "highest_NQR_line_MHz": 0.143}, "H9": {"Vzz_1e21_V_per_m2": 2.96, "asymmetry": 0.08, "isotope": "2H", "quadrupole_coupling_size_MHz": 0.204, "highest_NQR_line_MHz": 0.158}, "H10": {"Vzz_1e21_V_per_m2": 2.79, "asymmetry": 0.1, "isotope": "2H", "quadrupole_coupling_size_MHz": 0.193, "highest_NQR_line_MHz": 0.15}, "H11": {"Vzz_1e21_V_per_m2": 2.68, "asymmetry": 0.04, "isotope": "2H", "quadrupole_coupling_size_MHz": 0.185, "highest_NQR_line_MHz": 0.141}, "H12": {"Vzz_1e21_V_per_m2": 2.73, "asymmetry": 0.08, "isotope": "2H", "quadrupole_coupling_size_MHz": 0.189, "highest_NQR_line_MHz": 0.146}, "H13": {"Vzz_1e21_V_per_m2": 2.69, "asymmetry": 0.08, "isotope": "2H", "quadrupole_coupling_size_MHz": 0.186, "highest_NQR_line_MHz": 0.144}, "H14": {"Vzz_1e21_V_per_m2": 2.7, "asymmetry": 0.08, "isotope": "2H", "quadrupole_coupling_size_MHz": 0.186, "highest_NQR_line_MHz": 0.144}, "H15": {"Vzz_1e21_V_per_m2": 2.69, "asymmetry": 0.08, "isotope": "2H", "quadrupole_coupling_size_MHz": 0.186, "highest_NQR_line_MHz": 0.143}, "O1": {"Vzz_1e21_V_per_m2": 17.5, "asymmetry": 0.69, "isotope": "17O", "quadrupole_coupling_size_MHz": 10.9, "highest_NQR_line_MHz": 3.02}, "O2": {"Vzz_1e21_V_per_m2": 14.9, "asymmetry": 0.51, "isotope": "17O", "quadrupole_coupling_size_MHz": 9.22, "highest_NQR_line_MHz": 2.64}, "O3": {"Vzz_1e21_V_per_m2": -20.4, "asymmetry": 0.83, "isotope": "17O", "quadrupole_coupling_size_MHz": 12.7, "highest_NQR_line_MHz": 3.44}, "O4": {"Vzz_1e21_V_per_m2": 17.4, "asymmetry": 0.7, "isotope": "17O", "quadrupole_coupling_size_MHz": 10.7, "highest_NQR_line_MHz": 2.99}, "N": {"Vzz_1e21_V_per_m2": -6.94, "asymmetry": 0.38, "Vzz_axis": "at 45° to its shortest bond (to C)", "isotope": "14N", "quadrupole_coupling_size_MHz": 3.43, "highest_NQR_line_MHz": 2.9}}}, "structure": {"cell": {"a": 7.211, "b": 8.069, "c": 10.235, "alpha": 91.41, "beta": 101.76, "gamma": 95.85}, "sites": [["C", "2i", 0.0662, 0.2772, 0.3645], ["C", "2i", 0.1718, 0.1089, 0.739], ["C", "2i", 0.19, 0.456, 0.1612], ["C", "2i", 0.1894, 0.5308, 0.2853], ["C", "2i", 0.2152, 0.2653, 0.7872], ["C", "2i", 0.2406, 0.7028, 0.3091], ["C", "2i", 0.2452, 0.5542, 0.0625], ["C", "2i", 0.2523, 0.479, 0.933], ["C", "2i", 0.2863, 0.423, 0.7289], ["C", "2i", 0.2918, 0.8002, 0.2079], ["C", "2i", 0.2957, 0.7256, 0.0846], ["C", "2i", 0.3953, 0.0643, 0.1398], ["C", "2i", 0.4072, 0.7739, 0.5266], ["H", "2i", 0.0232, 0.2387, 0.456], ["H", "2i", 0.059, 0.7342, 0.7173], ["H", "2i", 0.1163, 0.0131, 0.7973], ["H", "2i", 0.1471, 0.3245, 0.1401], ["H", "2i", 0.1727, 0.2001, 0.3411], ["H", "2i", 0.1859, 0.0761, 0.6386], ["H", "2i", 0.1878, 0.4541, 0.6387], ["H", "2i", 0.2831, 0.0597, 0.0497], ["H", "2i", 0.3372, 0.7961, 0.005], ["H", "2i", 0.3813, 0.8262, 0.6193], ["H", "2i", 0.4246, 0.4144, 0.7021], ["H", "2i", 0.4276, 0.1918, 0.1811], ["H", "2i", 0.4434, 0.6461, 0.5407], ["H", "2i", 0.4758, 0.1493, 0.5034], ["H", "2i", 0.4758, 0.9784, 0.884], ["O", "2i", 0.1421, 0.4483, 0.3894], ["O", "2i", 0.1968, 0.3101, 0.9152], ["O", "2i", 0.2343, 0.7764, 0.4291], ["O", "2i", 0.335, 0.9651, 0.2398], ["N", "2i", 0.3041, 0.5518, 0.835]], "relaxed_in": "r²SCAN+rVV10", "starting_structure": "a measured one from the Crystallography Open Database"}, "ground_state": {"method": "r²SCAN+rVV10", "program": "dft", "energy_above_hull_meV_per_atom": 271, "magnetic_order": "none"}, "notes_on_the_results": {"notes": ["By Löwdin's projections, N's p orbital along the axis of Vzz holds 1.57 electrons, and the two across it 1.18 each on average. These counts move charge from anions to cations, so they compare only between sites with like neighbours, and to about 0.03 electron. In our tests such counts followed large changes of a gradient, but not always those of about 10%.", "Where the asymmetry is near 1, Vzz's sign and axis say little.", "The remaining notes are on the crystal's structure and ground state.", "Its volume ends 6% smaller than in the measured structure from which it began. The calculation leaves out thermal and zero-point expansion."]}, "run_times": {"this_property": ["r²SCAN+rVV10 single point with electric field gradients (66 atoms, 75 k-points): 32 s on 16 vCPUs (Intel Xeon).", "r²SCAN+rVV10 single point (66 atoms, 75 k-points): 73 s on 16 vCPUs (Intel Xeon).", "Together these used 28 vCPU-minutes."]}}